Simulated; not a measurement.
{"formula": "CsRbTiTe3", "space_group": "C2/m", "property": "spin–orbit splittings at the band edges", "method": {"name": "r²SCAN with spin–orbit coupling", "program": "dft", "known_error": "In our tests on 11 semiconductors with no atom heavier than tellurium, r²SCAN's split-off energies were typically 5% under the measured ones (in Carrier and Wei, arXiv:cond-mat/0403409), while its gaps are usually too narrow, and its spin splittings have had only one test against measurement (Sakano et al., arXiv:1205.3005)."}, "notes": ["The bands, and so the gap, were made self-consistent with spin–orbit coupling, with no atom moved.", "The crystal has an inversion, which with time reversal keeps every level twofold, so no band's spins are split.", "The remaining notes are on the crystal's structure and ground state.", "Without spin–orbit coupling, a narrow gap in r²SCAN+rVV10 of a compound of Sb, Te, Hg or Tl can be too wide as well as too narrow."], "structure": {"cell": {"a": 14.81, "b": 7.736, "c": 10.811, "beta": 123.57}, "sites": [["Cs", "4i", 0.1954, 0, 0.8273], ["Rb", "4i", 0.41, 0, 0.6358], ["Ti", "4i", 0.1177, 0, 0.1833], ["Te", "4g", 0, 0.2579, 0], ["Te", "4i", 0.1145, 0, 0.4161], ["Te", "4i", 0.3105, 0, 0.2439]], "relaxed_in": "r²SCAN+rVV10", "starting_structure": "a guess, made by putting other elements into another crystal's structure, and relaxing or resizing it with learned potentials"}, "values": {"r²SCAN_gap_without_the_coupling_eV": 0.89, "r²SCAN_gap_with_the_coupling_eV": 0.86, "valence_top_at": "Γ", "conduction_bottom_at": "Γ", "valence_spin_splitting_meV": 0, "valence_spin_splitting_coefficient_α_eV_Å": 0, "conduction_spin_splitting_meV": 0, "conduction_spin_splitting_coefficient_α_eV_Å": 0}, "ground_state": {"method": "r²SCAN+rVV10", "program": "dft", "energy_above_hull_meV_per_atom": 18, "magnetic_order": "none"}, "notes_on_the_results": {"notes": ["Without the coupling, neither edge is a threefold level that lies clear of the other bands, so no split-off energy is given."]}, "run_times": {"this_property": ["r²SCAN single point (12 atoms, 24 k-points): 19 s on 4 vCPUs (Intel Xeon).", "r²SCAN single point (12 atoms, 100 k-points): 18 s on 16 vCPUs (Intel Xeon).", "r²SCAN single point with band energies, 2 runs (12 atoms, 48 k-points): 6 s (bands at 32 k-points) and 10 s (bands at 90 k-points) on 16 vCPUs (AMD EPYC).", "r²SCAN+SOC single point with band energies (12 atoms, 36 k-points, with a search for the band edges over many further k-points): 39 s on 16 vCPUs (Intel Xeon).", "Together these used 21 vCPU-minutes."]}}